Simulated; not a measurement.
{"formula": "Y2Co2Ag", "space_group": "P4/mbm", "property": "plasma frequency and Fermi velocity", "method": {"name": "r²SCAN", "program": "The DFT code and BoltzTraP2 26.3.1", "known_error": "In our tests on 28 metals, its plasma frequencies missed the measured ones by 13% in the median and were mostly too high, most of all in the magnets Fe and FeSn, at 1.7 and 2.6 times the measured."}, "notes": ["BoltzTraP2 interpolated the bands from 270 irreducible k-points. The sums over the Fermi surface are at 300 K, without spin–orbit coupling. The plasma frequency is Drude's, unscreened. All electrons are taken to have one mean free path λ, which isn't calculated. Correlations that make electrons heavier are left out.", "These are the figures of the magnetic order that is given, and can change much with that order.", "The remaining notes are on the crystal's structure and ground state.", "r²SCAN puts the magnetic metals Cr, Fe and Co too low in energy beside many of their compounds, so one that has been made can seem unstable, most of all where that element is among its competing phases.", "r²SCAN can give a metal moments that are too large, or that the real one lacks, and can choose the wrong order."], "values": {"plasma_frequency_eV": 3.02, "rms_fermi_velocity_1e5_m_per_s": 3.29, "resistivity_times_mean_free_path_1e-16_ohm_m2": 20.4, "lowest_plasma_frequency_eV": 2.95, "highest_plasma_frequency_eV": 3.14, "resistivity_times_mean_free_path_along_best_axis_1e-16_ohm_m2": 19.3, "resistivity_times_mean_free_path_along_worst_axis_1e-16_ohm_m2": 21.0, "spin_polarisation_of_current_percent": 46}, "structure": {"cell": {"a": 7.298, "c": 3.71}, "sites": [["Y", "4g", 0.1819, 0.6819, 0], ["Co", "4h", 0.3901, 0.8901, 0.5], ["Ag", "2b", 0, 0, 0.5]], "relaxed_in": "r²SCAN", "starting_structure": "a calculated one from the Alexandria database"}, "ground_state": {"method": "r²SCAN", "program": "dft", "energy_above_hull_meV_per_atom": 135, "magnetic_order": "ferromagnetic"}, "notes_on_the_results": {"notes": ["The plasma frequency is 2.95 eV in the ab plane and 3.14 along c, with a root mean square of 3.02.", "The resistivity times λ is 21.0 × 10⁻¹⁶ Ω m² in the ab plane and 19.3 along c, with a harmonic mean of 20.4.", "The mean plasma frequency is 2.57 eV for the majority spin and 1.57 eV for the minority spin, which add in squares. In these sums the two spins have 0.25 and 0.39 states per eV and atom, with root-mean-square velocities of 4.47 and 2.20 × 10⁵ m/s. With one relaxation time, the current's spin polarisation is 46%, in favour of the majority spin."]}, "run_times": {"this_property": ["r²SCAN single point with band energies, 5 runs (10 atoms, 512 k-points, spin-polarised): from 22 s (bands at 320 k-points) to 62 s (bands at 270 k-points) on 16 vCPUs, summing to 3.4 min.", "BoltzTraP2, band interpolation and Boltzmann transport, 3 runs (10 atoms): from 10 s (16 bands, 270 irreducible k-points) to 13 s (16 bands, 120 irreducible k-points) on 4 vCPUs (AMD EPYC), summing to 34 s.", "Together these used 56 vCPU-minutes."]}}